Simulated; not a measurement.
{"formula": "Sr2Au4Zn3Sn", "space_group": "P-4m2", "property": "orbital make-up of the electronic states", "method": {"name": "r²SCAN, with Löwdin's projections of the states", "program": "our DFT code", "known_error": "In our tests on 61 crystals, our DFT code and VASP agreed within 0.05 eV on a centre and 1 point on a share nine times in ten, but another choice of orbitals often changes a share by 10 to 60% of itself, and typically moves a centre by 0.1 eV, or by 0.3 for an early metal's d and 0.7 for a metal's p."}, "notes": ["Our DFT code projects the states on free atoms' orbitals, made orthogonal by Löwdin's method, and our own script averages over energy, so counts and shares are approximate.", "A shell's centre is the mean energy of the middle 80% of its filled states, over all its element's atoms, and its marks are the means around their 10% and 90% points. Its count includes its share of the bonds, so a formally empty shell has one too.", "In our tests against measurement (in arXiv:1505.05245 and arXiv:2007.11150), r²SCAN put the d states of Zn and Cd 1.6 to 3.2 eV too high.", "Energies are from the Fermi level, and states are counted down to −12 eV, or −17 for Zn 3d, Sn 5s and Sn 5p. A shell may have gaps between its marks, so its centre is a mean and needn't be a level. Weight in a distant band can pull a mark far out, and the centre too.", "Densities of states are of both spins, and are converged to about 5%, except beside narrow peaks and in dips. Those at the Fermi level are averaged over about 0.1 eV, so beside a steep edge they take in its tail.", "The empty d shell of Sr is projected on for the shares, and not for the counts.", "The d shell of Sr is wide enough to take in part of the neighbours' states, so its weight at the Fermi level can be too high.", "These states are calculated without spin–orbit coupling, which would split Au 5d and Sn 5p."], "caution": "Some of these results are doubtful; see the notes after them.", "values": {"filled_shells": {"Au 5d": {"electrons_per_atom": 9.8, "centre_eV": -4.87, "lower_mark_eV": -6.2, "upper_mark_eV": -3.9}, "Zn 3d": {"electrons_per_atom": 10.0, "centre_eV": -7.53, "lower_mark_eV": -7.7, "upper_mark_eV": -6.7}, "Sn 5s": {"electrons_per_atom": 1.7, "centre_eV": -7.5, "lower_mark_eV": -9.6, "upper_mark_eV": -2.4}, "Sn 5p": {"electrons_per_atom": 3.5, "centre_eV": -2.96, "lower_mark_eV": -6.4, "upper_mark_eV": -0.5}}, "states_at_the_fermi_level_per_eV_per_atom": 0.35, "mean_states_per_eV_per_atom_in_ranges_from_the_fermi_level": {"−1.5 to 0 eV": 0.35, "−0.3 to 0 eV": 0.33, "0 to 0.3 eV": 0.41, "0 to 1.5 eV": 0.4}, "shares_at_the_fermi_level_percent": {"Sr 4d": 27, "Sn 5p": 15, "Au 5d": 6, "Sn 5s": 1, "the rest": 51}, "states_at_the_fermi_level_per_eV_per_atom_of_its_element": {"Sr 4d": 0.47, "Au 5d": 0.055, "Zn 3d": 0.006, "Sn 5s": 0.024, "Sn 5p": 0.52}}, "structure": {"cell": {"a": 4.56, "c": 10.631}, "sites": [["Sr", "2g", 0, 0.5, 0.2402], ["Au", "1a", 0, 0, 0], ["Au", "1b", 0.5, 0.5, 0], ["Au", "2g", 0, 0.5, 0.6423], ["Zn", "1c", 0.5, 0.5, 0.5], ["Zn", "2g", 0, 0.5, 0.8809], ["Sn", "1d", 0, 0, 0.5]], "relaxed_in": "r²SCAN", "starting_structure": "a calculated one from the Alexandria database"}, "ground_state": {"method": "r²SCAN", "program": "our DFT code", "energy_above_hull_meV_per_atom": 27, "magnetic_order": "none"}, "notes_on_the_results": {"notes": ["Within 1.5 eV of the Fermi level the density of states, per eV and atom and averaged over about 0.1 eV, is highest (0.46) at +1.00 eV. Within 1.5 eV of the Fermi level it is lowest (0.25) at −1.45 eV.", "The rest of the states lies in shells that aren't named, such as most elements' outer s, or in no orbital, as between the atoms. At the Fermi level it is so large that the named shells are a poor description. Most metals' empty p shells aren't projected on, so their neighbours' counts and shares take in part of that weight."]}, "run_times": {"this_property": ["Our DFT code, r²SCAN single point with density of states, 2 runs (10 atoms, 256 k-points, 1,575-point k-mesh for the density of states): 33 to 36 s each on 16 vCPUs (AMD EPYC).", "Of these, the runs added for the analysis of the shells (methods run: r²SCAN) used 9.6 vCPU-minutes.", "Of these, the runs added for the analysis of the Fermi level (methods run: r²SCAN) used 8.8 vCPU-minutes.", "A calculation may also rest on runs that weren't added for it."]}}